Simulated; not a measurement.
{"formula": "Ag2CrO4", "space_group": "Pnma", "property": "the gap and the moments in a hybrid functional", "method": {"name": "a hybrid functional, starting from the crystal as relaxed in r²SCAN", "program": "dft", "settings": {"hybrid": "PBE0"}, "run_in": "PBE0", "as_run": ["The DFT code calculated the crystal as relaxed in r²SCAN, with no atom moved, in PBE0, which has 25% exact exchange at every range, with the rest of exchange and correlation from PBE."], "in_general": "Bands and any moments are made self-consistent in the hybrid from the ground state's magnetic order, with atoms held and without spin–orbit coupling. The less a crystal screens, the more exact exchange it needs. In our tests against 125 nonmagnetic solids' measured gaps, HSE06 was mostly nearer where PBE0 gave under 5 eV, which averaged 0.5 too wide. PBE0 was nearer above. Beyond 6.5 eV both fell short. The DFT code gives the levels and the moments, and our own scripts find the band edges among them."}, "notes": ["The DFT code calculated the crystal as relaxed in r²SCAN, with no atom moved, in PBE0, which has 25% exact exchange at every range, with the rest of exchange and correlation from PBE."], "values": {"band_gap_by_PBE0_in_eV": 3.22}, "structure": {"cell": {"a": 10.028, "b": 6.942, "c": 5.51}, "sites": [["Ag", "4a", 0, 0, 0], ["Ag", "4c", 0.1355, 0.25, 0.5086], ["Cr", "4c", 0.3176, 0.25, 0.0223], ["O", "4c", 0.1534, 0.25, 0.0782], ["O", "4c", 0.3496, 0.25, 0.729], ["O", "8d", 0.1152, 0.5566, 0.6482]], "relaxed_in": "r²SCAN", "starting_structure": "a measured one from the Crystallography Open Database"}, "notes_on_the_results": {"notes": ["Band gap (PBE0): 3.22 eV, indirect, from Γ to the zone-boundary point k = (0, 0.5, 0.5). The least direct gap is 3.30 eV, at a point near k = (0, 0, 0.33). r²SCAN's own gap is 1.49 eV, and its least direct gap is 1.58 eV. Here k is in the reciprocal axes of the conventional cell."]}, "run_times": {"this_calculation": ["PBE0 single point with band energies (28 atoms, 54 k-points, bands at 7 k-points): 3.8 min on 16 vCPUs (Intel Xeon)."]}}